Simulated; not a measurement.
{"formula": "NbIn2", "space_group": "P4/mmm", "property": "orbital make-up of the electronic states", "method": {"name": "r²SCAN, with Löwdin's projections of the states", "program": "our DFT code", "known_error": "In our tests on 61 crystals, our DFT code and VASP agreed within 0.05 eV on a centre and 1 point on a share nine times in ten, but another choice of orbitals often changes a share by 10 to 60% of itself, and typically moves a centre by 0.1 eV, or by 0.3 for an early metal's d and 0.7 for a metal's p."}, "notes": ["Our DFT code projects the states on free atoms' orbitals, made orthogonal by Löwdin's method, and our own script averages over energy, so counts and shares are approximate.", "A shell's centre is the mean energy of the middle 80% of its filled states, over all its element's atoms, and its marks are the means around their 10% and 90% points. Its count includes its share of the bonds, so a formally empty shell has one too.", "Energies are from the Fermi level, and states are counted down to −17 eV. A shell may have gaps between its marks, so its centre is a mean and needn't be a level. Weight in a distant band can pull a mark far out, and the centre too.", "Densities of states are of both spins, and are converged to about 5%, except beside narrow peaks and in dips. Those at the Fermi level are averaged over about 0.1 eV, so beside a steep edge they take in its tail.", "The rest of the states lies in shells that aren't named, such as most elements' outer s, or in no orbital, as between the atoms. Most metals' empty p shells aren't projected on, so their neighbours' counts and shares take in part of that weight.", "These states are calculated without spin–orbit coupling, which would split In 5p."], "values": {"filled_shells": {"Nb 4d": {"electrons_per_atom": 4.4, "centre_eV": -1.88, "lower_mark_eV": -4.8, "upper_mark_eV": -0.5}, "In 5s": {"electrons_per_atom": 1.0, "centre_eV": -5.96, "lower_mark_eV": -8.8, "upper_mark_eV": -2.2}, "In 5p": {"electrons_per_atom": 2.0, "centre_eV": -3.15, "lower_mark_eV": -7.4, "upper_mark_eV": -0.8}}, "states_at_the_fermi_level_per_eV_per_atom": 0.33, "mean_states_per_eV_per_atom_in_ranges_from_the_fermi_level": {"−1.5 to 0 eV": 0.68, "−0.3 to 0 eV": 0.36, "0 to 0.3 eV": 0.35, "0 to 1.5 eV": 0.5}, "shares_at_the_fermi_level_percent": {"Nb 4d": 65, "In 5p": 27, "In 5s": 5, "the rest": 3}, "states_at_the_fermi_level_per_eV_per_atom_of_its_element": {"Nb 4d": 0.64, "In 5s": 0.025, "In 5p": 0.13}}, "structure": {"cell": {"a": 3.001, "c": 7.2}, "sites": [["Nb", "1a", 0, 0, 0], ["In", "2h", 0.5, 0.5, 0.3024]], "relaxed_in": "r²SCAN", "starting_structure": "a calculated one from the Alexandria database"}, "ground_state": {"method": "r²SCAN", "program": "our DFT code", "energy_above_hull_meV_per_atom": 37, "magnetic_order": "none"}, "notes_on_the_results": {"notes": ["Within 1.5 eV of the Fermi level the density of states, per eV and atom and averaged over about 0.1 eV, is highest (1.06) at the lower end of that range. Within 1.5 eV of the Fermi level it is lowest (0.28) at +0.65 eV.", "The remaining notes are on the crystal's structure and ground state.", "The crystal's relaxation began in space group Cmmm with 3 atoms in the primitive cell, and ended within 0.03 Å of the higher symmetry of space group P4/mmm."]}, "run_times": {"this_property": ["Our DFT code, r²SCAN single point with density of states (3 atoms, 720 k-points, 4,356-point k-mesh for the density of states): 26 s on 4 vCPUs (AMD EPYC)."]}}